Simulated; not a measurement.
{"material": "amorphous Y₂O₃", "defect": "O vacancy", "method": "These results are calculated by density functional theory, in the hybrid HSE06 unless a key names another functional. The film is modelled by 6 periodic cells, with no surface, which were chosen from 12 for a low energy and a wide gap. First the learned potential PET-MAD-S 1.6 quenched them from the melt at about 600 K/ps, with springs to keep hot anions from pairing. r²SCAN then aged each by keeping whichever of over 100 local disturbances lowered it, and r²SCAN+rVV10 relaxed it to zero stress. Plain r²SCAN then relaxed its atoms once more. Each site is a random O atom of a cell. The film only relaxes about the defect, and isn't melted or annealed with it. The search can move the defect by a bond or more, and to another place at each charge. Our plane-wave PAW DFT code relaxed each charge at fixed volume and spin, first in r²SCAN (500 eV) from distorted starts and from the neighbouring charges' structures, and then in HSE06 (450 eV) from the best of those, at the k-point (¼, ¼, ¼), with Γ too for the band edges. Spin–orbit coupling and zero-point motion are left out. Charged cells have Kumagai and Oba's correction, and vertical levels that of Gake et al., both in our own code, with the film's dielectric constants from perturbation theory in r²SCAN, at Γ in one to three of its cells. A carrier that is trapped away from the defect gets a point charge of its own, even in a neutral cell. Where such a neutral has one pair and no spin, the defect's point charge is shifted by the dipole of the ions' moves. With a distant carrier the correction is rough, and can be off by more than the error stated below.", "known_error": "In our tests, mostly on vacancies, H and main-group guests in oxides and nitrides, a site's thermodynamic level in HSE06 moved by 0.05 eV in VASP at the same structures (root mean square), by 0.2 in a cell four times as large, and by 0.2 with 60% more starts, which moved a mean of six sites by 0.1. Most hardly moved, and a few by 1 eV or more. Those starts moved HSE06's vertical levels by 0.4 eV, and formation energies in both HSE06 and r²SCAN by 0.2, apart from two sites in Si₃N₄. Where we compared them, HSE06's gaps of such cells lay from about 1.5 eV under measured ones (SiO₂ and AlN) to about 1 over (Nb₂O₅), so whether a level near an edge is in a real film's gap isn't settled.", "check_against_measurements": "In HSE06, eleven vertical levels in amorphous oxides were 0.9 eV from measured absorption, photoemission and detrapping energies (root mean square), which misses our bar of 0.6, though an absorption also has the attraction that these leave out. The error in a change was 1.2 eV, against 2.1 for predicting none. HSE06's thermodynamic levels in two silicate glasses failed against redox potentials in melts: under 80% of pairs were in order, and changes were worse than predicting none. A melt compensates each charge and these cells don't, and the errors follow the defect's charge, by about 1 eV for each unit.", "definitions": "A level is the Fermi level at which two relaxed charges are equal in energy, whatever barrier lies between them. A vertical level keeps the atoms of its first charge, and has no attraction between electron and hole. Each method's edges are its own highest filled and lowest empty levels of the same cell with nothing added. They can be tail states, and they and the film's own traps can lie on the miscoordinated atoms that a fast quench leaves. U is the level at which a charge gains an electron less that at which it loses one. It is given only at sites where every carrier is on or beside the defect, so its mean needn't be the difference of the mean levels. A carrier counts as spread if under about half of it lies in a sphere of 15 atoms' volume. So small a cell can't hold a shallow, hydrogen-like state. A state with no unpaired electron is spin-restricted. Some vertical levels' final states were also tried with two unpaired electrons, of parallel or opposed spins, and the lowest that is on or beside the defect counts. Each method has its own state of each charge, which is the lowest that it found before any correction, except that one with a spread carrier has to be 0.7 eV lower to count, and one with a carrier trapped elsewhere 0.5 eV. Charges that weren't tried can be lower, as the film itself can trap further carriers. A bond is any contact within 0.45 Å of the covalent radii's sum that no third atom bridges at over 80°. But two cations, or two anions, that have two N or O neighbours in common count as bonded only if they share a filled orbital near the gap. Formation energies have the Fermi level at the method's own valence edge, and exchange atoms with O₂ molecules. They leave out what the glass itself gained, where undoing the defect shows a gain. That as first relaxed is of the vacancy where it was made, with no search.", "charges_tried": ["+2", "+1", "0", "−1", "−2"], "sites": 6, "levels": [{"charges": "+2/+1", "above_valence_edge_in_hse06_ev": null, "below_conduction_edge_in_hse06_ev": null, "above_valence_edge_by_site_in_hse06_ev": [4.74, 3.57, 4.05, 4.22, null, 3.56], "above_valence_edge_in_r2scan_ev": null, "notes_on_hse06": ["At 1 of the 6 sites there is no value, as our model of point charges can't reliably place the carriers of charge +1."]}, {"charges": "+1/0", "above_valence_edge_in_hse06_ev": null, "below_conduction_edge_in_hse06_ev": null, "above_valence_edge_by_site_in_hse06_ev": [4.66, 3.77, 4.39, null, null, 3.95], "above_valence_edge_in_r2scan_ev": null, "notes_on_hse06": ["At 1 of the 6 sites there is no value, as our model of point charges can't reliably place the carriers of charge 0.", "At 1 of the 6 sites there is no value, as our model of point charges can't reliably place the carriers of charge +1 and 0."]}, {"charges": "0/−1", "above_valence_edge_in_hse06_ev": null, "below_conduction_edge_in_hse06_ev": null, "above_valence_edge_by_site_in_hse06_ev": [4.72, 4.81, 5.25, null, null, 4.91], "above_valence_edge_where_all_carriers_are_on_or_beside_the_defect_in_hse06_ev": null, "above_valence_edge_in_r2scan_ev": null, "notes_on_hse06": ["At 1 of the 6 sites a carrier lies mainly on the film's atoms beyond the defect's first neighbours at charge −1, in a trap that the film has anyway or that the defect made, or the defect has moved.", "At 1 of the 6 sites there is no value, as our model of point charges can't reliably place the carriers of charge 0.", "At 1 of the 6 sites there is no value, as our model of point charges can't reliably place the carriers of charge 0 and −1."]}, {"charges": "−1/−2", "above_valence_edge_in_hse06_ev": null, "below_conduction_edge_in_hse06_ev": null, "above_valence_edge_by_site_in_hse06_ev": [4.75, null, 4.78, 4.75, null, 5.03], "above_valence_edge_where_all_carriers_are_on_or_beside_the_defect_in_hse06_ev": null, "above_valence_edge_in_r2scan_ev": null, "notes_on_hse06": ["At 1 of the 6 sites a carrier lies mainly on the film's atoms beyond the defect's first neighbours at charge −1 and −2, in a trap that the film has anyway or that the defect made, or the defect has moved.", "At 1 of the 6 sites there is no value, as our model of point charges can't reliably place the carriers of charge −2.", "At 1 of the 6 sites a carrier lies mainly on the film's atoms beyond the defect's first neighbours at charge −2, in a trap that the film has anyway or that the defect made, or the defect has moved.", "At 1 of the 6 sites there is no value, as our model of point charges can't reliably place the carriers of charge −1 and −2."]}, {"charges": "+2/0", "above_valence_edge_in_hse06_ev": null, "below_conduction_edge_in_hse06_ev": null, "above_valence_edge_by_site_in_hse06_ev": [4.7, 3.67, 4.22, null, null, 3.75], "above_valence_edge_in_r2scan_ev": null, "notes_on_hse06": ["At 2 of the 6 sites there is no value, as our model of point charges can't reliably place the carriers of charge 0."]}, {"charges": "0/−2", "above_valence_edge_in_hse06_ev": null, "below_conduction_edge_in_hse06_ev": null, "above_valence_edge_by_site_in_hse06_ev": [4.74, null, 5.02, null, null, 4.97], "above_valence_edge_where_all_carriers_are_on_or_beside_the_defect_in_hse06_ev": null, "above_valence_edge_in_r2scan_ev": null, "notes_on_hse06": ["At 2 of the 6 sites a carrier lies mainly on the film's atoms beyond the defect's first neighbours at charge −2, in a trap that the film has anyway or that the defect made, or the defect has moved.", "At 1 of the 6 sites there is no value, as our model of point charges can't reliably place the carriers of charge −2.", "At 1 of the 6 sites there is no value, as our model of point charges can't reliably place the carriers of charge 0.", "At 1 of the 6 sites there is no value, as our model of point charges can't reliably place the carriers of charge 0 and −2."]}], "vertical_levels": [{"from_charge": "+2", "to_charge": "+1", "above_valence_edge_in_hse06_ev": {"mean": 5.02, "standard_deviation": 0.12, "sites": 3}, "below_conduction_edge_in_hse06_ev": {"mean": 0.14, "standard_deviation": 0.14, "sites": 3}, "above_valence_edge_by_site_in_hse06_ev": [null, 4.95, null, 5.16, null, 4.95], "notes_on_hse06": ["At 3 of the 6 sites there is no value, as a carrier lay away from the defect, the orbital nearest the gap wasn't the defect's, the changed state wasn't found on it, a calculation failed, or a relaxed state is in doubt. Any mean leaves such sites out.", "At 1 of the 6 sites it lies within the conduction band."]}, {"from_charge": "+1", "to_charge": "+2", "above_valence_edge_in_hse06_ev": null, "below_conduction_edge_in_hse06_ev": null, "above_valence_edge_by_site_in_hse06_ev": [3.24, 2.22, 2.76, 2.88, null, 2.12], "notes_on_hse06": ["At 1 of the 6 sites there is no value, as a carrier lay away from the defect, the orbital nearest the gap wasn't the defect's, the changed state wasn't found on it, a calculation failed, or a relaxed state is in doubt. Any mean leaves such sites out."]}, {"from_charge": "+1", "to_charge": "0", "above_valence_edge_in_hse06_ev": null, "below_conduction_edge_in_hse06_ev": null, "above_valence_edge_by_site_in_hse06_ev": [5.7, 4.87, 5.29, 5.29, null, 4.75], "notes_on_hse06": ["At 2 of the 6 sites it lies within the conduction band.", "At 1 of the 6 sites there is no value, as a carrier lay away from the defect, the orbital nearest the gap wasn't the defect's, the changed state wasn't found on it, a calculation failed, or a relaxed state is in doubt. Any mean leaves such sites out."]}, {"from_charge": "0", "to_charge": "+1", "above_valence_edge_in_hse06_ev": null, "below_conduction_edge_in_hse06_ev": null, "above_valence_edge_by_site_in_hse06_ev": [3.53, 2.84, 3.26, null, null, 3.09], "notes_on_hse06": ["At 2 of the 6 sites there is no value, as a carrier lay away from the defect, the orbital nearest the gap wasn't the defect's, the changed state wasn't found on it, a calculation failed, or a relaxed state is in doubt. Any mean leaves such sites out."]}, {"from_charge": "0", "to_charge": "−1", "above_valence_edge_in_hse06_ev": null, "below_conduction_edge_in_hse06_ev": null, "above_valence_edge_by_site_in_hse06_ev": [null, 5.66, null, null, null, null], "notes_on_hse06": ["At 5 of the 6 sites there is no value, as a carrier lay away from the defect, the orbital nearest the gap wasn't the defect's, the changed state wasn't found on it, a calculation failed, or a relaxed state is in doubt. Any mean leaves such sites out.", "At 1 of the 6 sites it lies within the conduction band."]}, {"from_charge": "−1", "to_charge": "0", "above_valence_edge_in_hse06_ev": {"mean": 3.91, "standard_deviation": 0.39, "sites": 4}, "below_conduction_edge_in_hse06_ev": {"mean": 1.28, "standard_deviation": 0.32, "sites": 4}, "above_valence_edge_by_site_in_hse06_ev": [null, 3.86, 4.48, 3.64, null, 3.67], "notes_on_hse06": ["At 2 of the 6 sites there is no value, as a carrier lay away from the defect, the orbital nearest the gap wasn't the defect's, the changed state wasn't found on it, a calculation failed, or a relaxed state is in doubt. Any mean leaves such sites out."]}, {"from_charge": "−1", "to_charge": "−2", "above_valence_edge_in_hse06_ev": {"mean": 5.66, "standard_deviation": 0.01, "sites": 2}, "below_conduction_edge_in_hse06_ev": {"mean": -0.53, "standard_deviation": 0.05, "sites": 2}, "above_valence_edge_by_site_in_hse06_ev": [null, null, null, 5.65, null, 5.67], "notes_on_hse06": ["At 4 of the 6 sites there is no value, as a carrier lay away from the defect, the orbital nearest the gap wasn't the defect's, the changed state wasn't found on it, a calculation failed, or a relaxed state is in doubt. Any mean leaves such sites out.", "At 2 of the 6 sites it lies within the conduction band."]}, {"from_charge": "−2", "to_charge": "−1", "above_valence_edge_in_hse06_ev": null, "below_conduction_edge_in_hse06_ev": null, "above_valence_edge_by_site_in_hse06_ev": [null, null, null, 3.91, null, 4.33], "notes_on_hse06": ["At 4 of the 6 sites there is no value, as a carrier lay away from the defect, the orbital nearest the gap wasn't the defect's, the changed state wasn't found on it, a calculation failed, or a relaxed state is in doubt. Any mean leaves such sites out."]}], "u_by_charge_in_hse06_ev": {"+1": null, "0": null, "−1": null}, "neutral_formation_energy_as_first_relaxed_in_hse06_ev": {"mean": 6.58, "standard_deviation": 0.15, "sites": 6}, "neutral_formation_energy_as_first_relaxed_in_r2scan_ev": {"mean": 6.9, "standard_deviation": 0.13, "sites": 6}, "states_in_hse06": [{"charge": "+2", "sites_where_it_is_the_lowest_of_the_charges_tried_somewhere_in_the_gap": 3, "sites_where_the_lowest_charge_is_unknown_as_one_has_no_energy": 3, "sites_by_unpaired_electrons": {"0": 6}, "formation_energy_in_hse06_ev": null, "formation_energy_in_r2scan_ev": {"mean": -0.15, "standard_deviation": 0.84, "sites": 6}}, {"charge": "+1", "sites_by_where_its_carriers_lie": {"on or beside the defect": 5, "bound, but perhaps away from the defect": 1}, "sites_where_it_is_the_lowest_of_the_charges_tried_somewhere_in_the_gap": 2, "sites_where_the_lowest_charge_is_unknown_as_one_has_no_energy": 3, "sites_by_unpaired_electrons": {"1": 6}, "sites_by_element_with_most_spin": {"Y": 6}, "formation_energy_in_hse06_ev": null, "formation_energy_in_r2scan_ev": null}, {"charge": "0", "sites_by_where_its_carriers_lie": {"on or beside the defect": 4, "bound, but perhaps away from the defect": 2}, "sites_where_it_is_the_lowest_of_the_charges_tried_somewhere_in_the_gap": 3, "sites_where_the_lowest_charge_is_unknown_as_one_has_no_energy": 3, "sites_by_unpaired_electrons": {"0": 5, "2": 1}, "sites_by_element_with_most_spin": {"Y": 1}, "formation_energy_in_hse06_ev": null, "formation_energy_in_r2scan_ev": null}, {"charge": "−1", "sites_by_where_its_carriers_lie": {"on or beside the defect": 4, "some trapped elsewhere in the film": 1, "bound, but perhaps away from the defect": 1}, "sites_where_it_is_the_lowest_of_the_charges_tried_somewhere_in_the_gap": 2, "sites_where_the_lowest_charge_is_unknown_as_one_has_no_energy": 3, "sites_by_unpaired_electrons": {"1": 6}, "sites_by_element_with_most_spin": {"Y": 6}, "formation_energy_in_hse06_ev": null, "formation_energy_in_r2scan_ev": null}, {"charge": "−2", "sites_by_where_its_carriers_lie": {"some trapped elsewhere in the film": 2, "bound, but perhaps away from the defect": 2, "on or beside the defect": 2}, "sites_where_it_is_the_lowest_of_the_charges_tried_somewhere_in_the_gap": 3, "sites_where_the_lowest_charge_is_unknown_as_one_has_no_energy": 3, "sites_by_unpaired_electrons": {"0": 6}, "formation_energy_in_hse06_ev": null, "formation_energy_in_r2scan_ev": null}], "film": {"cells": 6, "atoms_in_a_cell": {"O": 63, "Y": 42}, "atoms_of_all_its_cells_by_number_of_bonds_in_r2scan": {"O": {"3": 35, "4": 296, "5": 45, "6": 2}, "Y": {"5": 39, "6": 160, "7": 53}}, "density_in_r2scan_rvv10_g_per_cm3": 5.09, "static_dielectric_constant_in_r2scan": 17.94, "electronic_dielectric_constant_in_r2scan": 3.91, "gap_in_hse06_ev": 5.2, "gap_in_r2scan_ev": 4.19, "cells_found_to_trap_one_hole_stably_with_nothing_added_in_hse06": "6 of 6", "level_of_that_hole_above_valence_edge_in_hse06_ev": {"mean": 0.88, "standard_deviation": 0.12, "sites": 6}, "cells_found_to_trap_one_electron_stably_with_nothing_added_in_hse06": "6 of 6", "level_of_that_electron_above_valence_edge_in_hse06_ev": {"mean": 4.74, "standard_deviation": 0.13, "sites": 6}}, "run_times": ["a batch of r²SCAN relaxations in our DFT code, 223 runs (104 to 105 atoms): 16 to 1,955 s each on 16 vCPUs (AMD EPYC).", "a batch of r²SCAN single points in our DFT code, 6 runs (105 atoms): 10 to 14 s each on 16 vCPUs (AMD EPYC).", "a batch of HSE06 relaxations in our DFT code, 50 runs (2 to 105 atoms): 22 to 1,830 s each on 16 vCPUs (AMD EPYC, Intel Xeon).", "a batch of HSE06 single points in our DFT code, 12 runs (104 to 105 atoms): 34 to 2,854 s each on 16 vCPUs (AMD EPYC).", "a further r²SCAN relaxation in our DFT code, 32 runs (104 atoms): 24 to 200 s each on 16 vCPUs (AMD EPYC, Intel Xeon).", "a further HSE06 relaxation in our DFT code, 9 runs (104 atoms): 117 to 953 s each on 16 vCPUs (AMD EPYC, Intel Xeon).", "a further r²SCAN relaxation in our DFT code: 142 s on 8 vCPUs (Intel Xeon).", "a further HSE06 relaxation in our DFT code, 2 runs: 122 to 903 s each on 8 vCPUs (Intel Xeon).", "a further HSE06 single point in our DFT code, 7 runs (104 atoms): 338 to 2,468 s each on 8 vCPUs (Intel Xeon).", "a further HSE06 single point in our DFT code, with no result (104 atoms): 2 s on 8 vCPUs (Intel Xeon)."]}